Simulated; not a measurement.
{"material": "amorphous Sr₃₉Ta₃₁Zr₃₀ oxide", "nominal_atomic_percent": {"O": 63.83, "Sr": 14.1, "Ta": 11.21, "Zr": 10.85}, "how_its_cells_were_made": "The learned potential PET-MAD-S 1.6 cooled 6 melts of about 100 atoms (starting temperature 4300 to 4500 K) at 94 to 99 K/ps, with its pressure corrected to DFT's, to 45% of their starting temperature, and then to 300 K in a few ps. VASP, in r²SCAN+rVV10 without spin, then relaxed each glass's atoms and volume at 0 K. Springs kept the hot anions from pairing. So fast a quench leaves more disorder than a real glass has, and the composition may really crystallise or unmix.", "cells": 6, "density": {"method": "The volume that VASP's r²SCAN+rVV10 gave after the learned potential's quench.", "known_error": "It was 4% from the measured density (root mean square) in 45 oxide glasses and dense films.", "g_per_cm3": 5.89}, "thermal_conductivity": {"method": "Calculated by the harmonic theory of Allen and Feldman, in r²SCAN+rVV10 without spin, by our plane-wave PAW DFT code. That relaxed each cell's atoms again at its volume, to 0.003 eV/Å, and found its force constants by perturbation theory, at 500 eV and Γ. They were interpolated to 4×4×4 wavevectors, with the long-ranged forces of the Born charges. A mode's diffusivity sums its couplings to the others by the heat flux, and we gave that sum's delta function a Gaussian's standard deviation of 0.93 to 1 meV, which is four spacings of the lower half of the modes. The modes have Bose–Einstein statistics, and the structure is frozen at every temperature. Anharmonicity, the long free paths of sound waves, any electrons' heat and a film's interfaces are left out.", "known_error": "It usually reads low, and it failed its check on films. For about 55 bulk oxide glasses at room temperature, it gave a median 0.8 of the measured value, and 0.65 to 1.1 for eight in ten. About a quarter of those were measured as diffusivities, which we multiplied by our own heat capacities. For 19 oxide and nitride films the median was 0.8 too, but that range was 0.5 to 1.6, and it predicted the changes between one laboratory's films no better than assuming none. In–Zn and In–Ga–Zn oxides read 0.45 to 0.75, and no oxide of Hf or Zr could be checked. Other temperatures are nearly unchecked, and the cold values can be much lower still, as Si₃N₄'s was at 100 K.", "numerical_tests": "In tests on three to fourteen oxide cells each, other k-points, a higher cutoff or HSE06 moved the value at 300 K by under 2%. Twice the atoms moved Al₂O₃'s by 2%, and SiO₂'s by −1 ± 8%. VASP's force constants, with our own sum, agreed within 3% in two cells.", "cautions": ["Some of these results are doubtful; see the notes after them."], "at_300_k_w_per_m_k": 0.66, "its_standard_error_over_the_cells": 0.01, "by_cell_at_300_k_w_per_m_k": {"1": 0.727, "2": 0.657, "3": 0.634, "4": 0.643, "5": 0.634, "6": 0.665}, "thermal_diffusivity_at_300_k_mm2_per_s": 0.305, "by_temperature_w_per_m_k": {"100 K": 0.365, "150 K": 0.479, "200 K": 0.561, "250 K": 0.619, "300 K": 0.66, "400 K": 0.711, "500 K": 0.74, "600 K": 0.757}, "notes_on_the_results": {"cautions": ["In cells 1, 4 and 5, some interpolated modes away from Γ are imaginary, and are left out."]}}, "minimum_thermal_conductivity": {"method": "Cahill and Pohl's formula, for comparison, with the speeds of sound from Voigt's averages of VASP's r²SCAN+rVV10 elastic constants. For those a learned potential proposed how the ions follow a strain.", "known_error": "For about 75 oxides and nitrides, the value at 300 K was a median 1.0 times the measured one, and 0.7 to 1.6 for eight in ten. Such cells' Young's moduli average about a fifth under the measured ones, so the speeds are probably a tenth low.", "longitudinal_and_transverse_speeds_km_per_s": [4.36, 2.25], "at_300_k_w_per_m_k": 0.75, "at_high_temperature_w_per_m_k": 0.81}, "thermodynamics": {"method": "Our harmonic sums over the same r²SCAN+rVV10 modes of our DFT code, at constant volume.", "known_error": "They weren't checked against measurements. They leave out anharmonicity, expansion, the glass transition and the configurational entropy.", "heat_capacity_j_per_g_k": {"100 K": 0.17, "150 K": 0.243, "200 K": 0.298, "250 K": 0.338, "300 K": 0.368, "400 K": 0.405, "500 K": 0.426, "600 K": 0.439}, "vibrational_entropy_at_300_k_j_per_k_and_mole_of_atoms": 22.3, "zero_point_energy_mev_per_atom": 63.4}, "vibrations": {"method": "Our sums over the same harmonic r²SCAN+rVV10 modes and Allen–Feldman diffusivities of our DFT code, with the cells pooled. A participation ratio is 1 where all atoms share a mode's energy equally.", "known_error": "They weren't checked against measurements. In four cells of various glasses, VASP's wavenumbers agreed within about 5 cm⁻¹ (root mean square). So small a cell describes the lowest band poorly, and overstates a localised mode's participation ratio.", "columns": ["per cent of the modes", "their mean diffusivity in mm²/s", "per cent of the conductivity at 300 K", "their mean participation ratio at Γ", "per cent of the infrared intensity at Γ, by the Born charges of every cell"], "by_wavenumber_per_cm": {"0 to 50": [2.9, 0.697, 8.6, 0.18, 0.3], "50 to 100": [9.7, 0.448, 18.0, 0.26, 1.1], "100 to 150": [11.0, 0.362, 16.3, 0.29, 2.4], "150 to 200": [9.9, 0.294, 11.5, 0.35, 3.6], "200 to 250": [8.8, 0.24, 8.0, 0.37, 5.8], "250 to 300": [8.0, 0.228, 6.6, 0.36, 9.5], "300 to 350": [7.2, 0.239, 6.0, 0.33, 11.7], "350 to 400": [6.7, 0.256, 5.6, 0.31, 10.8], "400 to 450": [6.2, 0.236, 4.5, 0.27, 9.6], "450 to 500": [5.6, 0.241, 3.8, 0.24, 9.4], "500 to 550": [4.5, 0.251, 2.9, 0.21, 9.1], "550 to 600": [4.3, 0.25, 2.5, 0.2, 8.6], "600 to 650": [3.6, 0.259, 2.0, 0.18, 6.0], "650 to 700": [3.0, 0.277, 1.6, 0.19, 4.6], "700 to 750": [2.9, 0.254, 1.2, 0.18, 3.4], "750 to 800": [2.4, 0.175, 0.6, 0.14, 2.1], "800 to 850": [1.8, 0.084, 0.2, 0.09, 1.1], "850 to 900": [1.5, 0.042, 0.1, 0.06, 1.0]}}, "dielectric_response": {"method": "Perturbation theory in r²SCAN+rVV10 by our DFT code, on a shifted 2×2×2 mesh, with the ions' part from the harmonic modes at Γ. One soft mode can dominate that part in a cell, so these are medians over every cell.", "known_error": "These weren't themselves checked against measurements. In 356 oxide cells both constants were a median 2% above those of a method in VASP, whose static constant erred by about 25% against measured oxides. That one was 1.6 to 1.8 times too high for five of nine films with much La or Zr, and only 0.4 to 0.6 of the four highest measured constants, those of Nb₂O₅, SrTa₂O₆, LaLuO₃ and a bismuth borate.", "electronic_dielectric_constant": 3.76, "static_dielectric_constant": 16.8, "mean_born_charges_e": {"O": -2.32, "Sr": 2.59, "Ta": 5.35, "Zr": 4.75}}, "run_times": ["r²SCAN+rVV10 relaxation, perturbation theory with a field and Allen–Feldman sums in our DFT code, 6 runs (96 to 103 atoms): 440 to 828 s each on 16 vCPUs (AMD EPYC)."]}